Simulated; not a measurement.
{"formula": "NaNiO2", "space_group": "C2/m", "property": "the bulk modulus, at the volume where the RPA's energy is least", "method": {"name": "a repeat of the RPA on the bulk modulus, starting from the crystal as relaxed in r²SCAN+U (U = 2.4 eV on Ni)", "program": "our DFT code", "as_run": ["Only the RPA's energies were repeated. The cells and the curve's shape are the same in both results."], "by_quantity": ["bulk modulus: RPA"], "the_first_calculation_in_general": "Exact exchange plus correlation in the random-phase approximation (RPA), on r²SCAN's orbitals, at five volumes, without vibrations. The ground state's own method gives the curve's shape. Against measurements listed by Goldzak et al. (2022) and Levämäki et al. (2014), it missed on average by 2% for seven simple insulators, 4% for ten nonmagnetic transition metals and 7% for five soft metals. r²SCAN missed by 3, 8 and 6%. VASP gives the exchange and correlation energies, or our DFT code for a soft metal, and in a check the other repeats them. Our own scripts choose the cells, combine and extrapolate the runs, and fit the curve.", "caveats": ["The error is judged from the energies' scatter and their changes with the settings, and from the error of the volume, on which a modulus depends steeply. It leaves out the RPA's own error."]}, "notes": ["The error is judged from the energies' scatter and their changes with the settings, and from the error of the volume, on which a modulus depends steeply. It leaves out the RPA's own error. The calculations went as far as 45 k-points.", "Only the RPA's energies were repeated. The cells and the curve's shape are the same in both results."], "values": {"bulk_modulus_by_the_RPA_in_GPa": 124}, "structure": {"cell": {"a": 5.338, "b": 2.831, "c": 5.572, "beta": 110.92}, "sites": [["Na", "2a", 0, 0, 0], ["Ni", "2d", 0, 0.5, 0.5], ["O", "4i", 0.2136, 0, 0.6975]], "relaxed_in": "r²SCAN+U (U = 2.4 eV on Ni)", "starting_structure": "a measured one from the Crystallography Open Database"}, "notes_on_the_results": {"notes": ["Our DFT code calculated the energy by the RPA, with exact exchange, on r²SCAN's orbitals, at 8.05, 8.90, 9.83, 10.87 and 12.01 Å³ per atom. The cell's shape changes as it does under a slight pressure in r²SCAN+U. At each volume, r²SCAN+U relaxed the atoms.", "Bulk modulus by the RPA: 124 ± 7 GPa, at zero pressure and without vibrations. That is at 9.85 Å³ per atom, where its energy is least.", "From the same cells r²SCAN+U gives 123 GPa, at its own 9.83 Å³ per atom. The two methods' own moduli differ by no more than the error, so this doesn't settle which is the larger.", "At those volumes the RPA's energy lies 192, 45, 0, 33 and 122 meV per atom above the lowest of them, and r²SCAN+U's figures are 187, 42, 0, 33 and 120.", "It was run with spin, in the magnetic order that it was relaxed in. r²SCAN's orbitals give it up to 0.8 μB on an atom at the smallest volume, and 0.9 at the largest.", "r²SCAN+U's curve is scaled and tilted to fit the RPA's energies, which scatter about it by 0.6 meV per atom. The symmetry is kept, so nothing here tests whether the crystal is stable."], "on_the_method": {"uncertainty_of_the_calculation": {"bulk modulus": "7 GPa"}}}, "run_times": {"this_calculation": ["Our DFT code, r²SCAN single point, 10 runs (8 atoms, spin-polarised, 800 eV cutoff): from 18 s (16 k-points) to 60 s (225 k-points) on 4 vCPUs (Intel Xeon), summing to 5.8 min.", "Our DFT code, RPA@r²SCAN total energy at reduced cutoffs with its ground state (8 atoms, 16 k-points, 146 empty bands, 200 eV response cutoff, spin-polarised): 30 min on 16 vCPUs (AMD EPYC).", "Our DFT code, RPA@r²SCAN total energy at reduced cutoffs with its ground state, 9 runs (8 atoms, 200 eV response cutoff, spin-polarised): from 16 min (16 k-points, 162 empty bands) to 86 min (45 k-points, 197 empty bands) on 32 vCPUs, summing to 5.6 h.", "Our DFT code, RPA@r²SCAN total energy with its ground state, 5 runs (8 atoms, 16 k-points, 400 eV response cutoff, spin-polarised): from 13 min (414 empty bands) to 25 min (617 empty bands) on 32 vCPUs (AMD EPYC), summing to 97 min.", "Together these used 239 vCPU-hours."]}}